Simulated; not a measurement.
{"formula": "Cs2CaThTe4", "space_group": "P2/m", "property": "spin–orbit splittings at the band edges", "method": {"name": "r²SCAN with spin–orbit coupling", "program": "dft", "known_error": "In our tests on 11 semiconductors with no atom heavier than tellurium, r²SCAN's split-off energies were typically 5% under the measured ones (in Carrier and Wei, arXiv:cond-mat/0403409), while its gaps are usually too narrow, and its spin splittings have had only one test against measurement (Sakano et al., arXiv:1205.3005)."}, "notes": ["The bands, and so the gap, were made self-consistent with spin–orbit coupling, with no atom moved.", "The crystal has an inversion, which with time reversal keeps every level twofold, so no band's spins are split.", "The remaining notes are on the crystal's structure and ground state.", "The gap in r²SCAN+rVV10 is typically 20 to 30% too narrow, by our tests.", "With spin–orbit coupling a gap in r²SCAN+rVV10 is usually too narrow, so it needn't be nearer the real one than the gap without."], "values": {"r²SCAN_gap_without_the_coupling_eV": 1.69, "r²SCAN_gap_with_the_coupling_eV": 1.47, "valence_top_at": "Γ", "conduction_bottom_at": "Γ", "valence_spin_splitting_meV": 0, "valence_spin_splitting_coefficient_α_eV_Å": 0, "conduction_spin_splitting_meV": 0, "conduction_spin_splitting_coefficient_α_eV_Å": 0}, "structure": {"cell": {"a": 7.972, "b": 4.658, "c": 9.248, "beta": 106.9}, "sites": [["Cs", "1a", 0, 0, 0], ["Cs", "1e", 0.5, 0.5, 0], ["Ca", "1f", 0, 0.5, 0.5], ["Th", "1g", 0.5, 0, 0.5], ["Te", "2m", 0.2395, 0, 0.6937], ["Te", "2n", 0.2735, 0.5, 0.3042]], "relaxed_in": "r²SCAN+rVV10", "starting_structure": "a calculated one from the Alexandria database"}, "ground_state": {"method": "r²SCAN+rVV10", "program": "dft", "energy_above_hull_meV_per_atom": 0, "magnetic_order": "none"}, "notes_on_the_results": {"notes": ["Without the coupling, the valence edge at Γ has three levels within 224 meV. With it, the second pair of levels there lies 143 meV lower than the first, and the third 709 meV lower. The closest fit to one threefold level has a split-off energy of 614 meV. That doesn't count as a value, since without the coupling another level lies 561 meV lower, and the coupling here may be strong enough to mingle the two.", "Without the coupling, the conduction edge isn't a threefold level that lies clear of the other bands, so it gets no split-off energy."]}, "run_times": {"this_property": ["r²SCAN single point, 2 runs (8 atoms): 10 s (120 k-points) and 14 s (32 k-points) on 4 vCPUs.", "r²SCAN single point with band energies (8 atoms, 32 k-points, bands at 88 k-points): 14 s on 16 vCPUs (Intel Xeon).", "r²SCAN single point with band energies (8 atoms, 32 k-points, bands at 11 k-points): 7 s on 4 vCPUs (AMD EPYC).", "r²SCAN+SOC single point with band energies (8 atoms, 32 k-points, with a search for the band edges over many further k-points): 21 s on 16 vCPUs (Intel Xeon).", "Together these used 11 vCPU-minutes."]}}